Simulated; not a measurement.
{"formula": "Ba2CeAg5S6", "space_group": "C2/m", "property": "orbital make-up of the electronic states", "method": {"name": "r²SCAN, with Löwdin's projections of the states", "program": "our DFT code", "known_error": "In our tests on 61 crystals, our DFT code and VASP agreed within 0.05 eV on a centre and 1 point on a share nine times in ten, but another choice of orbitals often changes a share by 10 to 60% of itself, and typically moves a centre by 0.1 eV, or by 0.3 for an early metal's d and 0.7 for a metal's p."}, "notes": ["Our DFT code projects the states on free atoms' orbitals, made orthogonal by Löwdin's method, and our own script averages over energy, so counts and shares are approximate.", "A shell's centre is the mean energy of the middle 80% of its filled states, over all its element's atoms, and its marks are the means around their 10% and 90% points. Its count includes its share of the bonds, so a formally empty shell has one too.", "Energies are from the valence-band top, and states are counted down to −12 eV, or −17 for Ba 5p, Ce 5d and S 3p. A shell may have gaps between its marks, so its centre is a mean and needn't be a level. Weight in a distant band can pull a mark far out, and the centre too.", "The shares of the highest filled and the lowest empty state are means over any states that are degenerate with them. Those within 0.3 eV can differ, since a flatter band nearby can outweigh that state.", "The rest of the states lies in shells that aren't named, such as most elements' outer s, or in no orbital, as between the atoms. Most metals' empty p shells aren't projected on, so their neighbours' counts and shares take in part of that weight.", "The empty d shell of Ba is projected on for the shares, and not for the counts.", "The d shells of Ba and Ce are wide enough to take in part of the neighbours' states, so their weight in the filled states can be too high.", "These states are calculated without spin–orbit coupling, which would split Ba 5p and Ce 4f.", "The remaining notes are on the crystal's structure and ground state.", "r²SCAN leaves the 4f electron of trivalent Ce at the Fermi level, which can make an insulator a metal. A partly filled 4f shell has several states in r²SCAN, and a calculation can end in one that is up to 0.1 eV per atom above the lowest.", "Beside the open 4f shell of trivalent Ce, Eu or Yb, the gap in r²SCAN usually opens at the 4f levels, and was 4 to 8 times too narrow in our tests on five oxides.", "r²SCAN can choose the wrong magnetic order, or give one to a crystal that really has none."], "caution": "The crystal's structure or ground state is in some doubt; see the notes after the results.", "structure": {"cell": {"a": 14.004, "b": 4.252, "c": 11.244, "beta": 94.79}, "sites": [["Ag", "2a", 0, 0, 0], ["Ag", "4i", 0.0194, 0, 0.2533], ["Ag", "4i", 0.3562, 0, 0.0371], ["Ba", "4i", 0.2515, 0, 0.7078], ["Ce", "2d", 0, 0.5, 0.5], ["S", "4i", 0.1307, 0, 0.4489], ["S", "4i", 0.1583, 0, 0.0998], ["S", "4i", 0.4141, 0, 0.2594]], "relaxed_in": "r²SCAN", "starting_structure": "a calculated one, made by putting other elements into a structure from the Materials Project or the Crystallography Open Database and relaxing it with the learned potential PET-OMat"}, "values": {"filled_shells": {"Ag 4d": {"electrons_per_atom": 9.8, "centre_eV": -4.47, "lower_mark_eV": -5.7, "upper_mark_eV": -2.6}, "Ba 5p": {"electrons_per_atom": 6.0, "centre_eV": -13.64, "lower_mark_eV": -14.4, "upper_mark_eV": -12.7}, "Ce 5d": {"electrons_per_atom": 1.8, "centre_eV": null, "lower_mark_eV": null, "upper_mark_eV": -2.3}, "Ce 4f": {"electrons_per_atom": 1.3, "centre_eV": -0.28, "lower_mark_eV": -2.4, "upper_mark_eV": 0.0}, "S 3p": {"electrons_per_atom": 5.0, "centre_eV": -3.45, "lower_mark_eV": -5.6, "upper_mark_eV": -1.6}}, "shares_within_0.3_eV_of_the_valence_band_top_percent": {"Ce 4f": 99}, "shares_within_0.3_eV_of_the_conduction_band_bottom_percent": {"Ce 4f": 72, "Ce 5d": 12, "Ba 5d": 8, "S 3p": 2, "Ag 4d": 1, "the rest": 4}, "shares_of_the_highest_filled_state_percent": {"Ce 4f": 99}, "shares_of_the_lowest_empty_state_percent": {"Ce 5d": 48, "Ba 5d": 32, "S 3p": 5, "Ag 4d": 1, "the rest": 14}, "other_spins_edge_below_the_valence_band_top_eV": 0.94, "other_spins_edge_above_the_conduction_band_bottom_eV": 0.11, "top_and_bottom_have_opposite_spins": false}, "ground_state": {"method": "r²SCAN", "program": "our DFT code", "energy_above_hull_meV_per_atom": 0, "magnetic_order": "ferromagnetic", "kind_of_order_is_decided_in_this_method": false}, "notes_on_the_results": {"notes": ["Part of Ce 5d lies far down, among the s bands, which pull its lower mark down to −13.0 eV, and can pull its centre too, which comes out at −4.62 eV, so neither is given as a value.", "The highest energy at which Ba 5p holds most of the states is −13.44 eV, with no empty range between that and the next filled states.", "The remaining notes are on the crystal's structure and ground state.", "The magnetic order is undecided, since the lowest states are too close to rank with confidence.", "The gap depends on the order: in r²SCAN and on the same k-points, another state, with opposed spins and no net moment, has a gap that is 0.07 eV wider."]}, "run_times": {"this_property": ["Our DFT code, r²SCAN single point with density of states, 2 runs (14 atoms, 147 k-points, 980-point k-mesh for the density of states, spin-polarised): 2.0 to 2.3 min each on 16 vCPUs.", "Of these, the runs added for the analysis of the shells (methods run: r²SCAN) used 31 vCPU-minutes.", "Of these, the runs added for the analysis of the band edges (methods run: r²SCAN) used 37 vCPU-minutes.", "A calculation may also rest on runs that weren't added for it."]}}